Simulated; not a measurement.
{"formula": "AcZnSbO5", "space_group": "C2/c", "property": "band gap", "method": {"name": "HSE06, without phonons or spin–orbit coupling, but for the values that name the coupling", "program": "dft", "known_error": "In our tests on crystals other than halides to which it gave 4 to 6 eV, HSE06 missed 14 measured band gaps by 0.4 eV on average, nearly always too narrow, and 28 edges of absorption by as much, either way."}, "notes": ["The change that spin–orbit coupling makes to the gap is from HSE06 made self-consistent with it."], "values": {"band_gap_eV": 4.02, "gap_type": "direct", "valence_top_at": "Γ", "conduction_bottom_at": "Γ", "least_direct_gap_eV": 4.02, "band_gap_with_spin_orbit_eV": 4.0, "least_direct_gap_with_spin_orbit_eV": 4.0}, "structure": {"cell": {"a": 6.713, "b": 9.56, "c": 7.382, "beta": 110.17}, "sites": [["Zn", "4e", 0, 0.3134, 0.25], ["Ac", "4e", 0, 0.6614, 0.25], ["Sb", "4a", 0, 0, 0], ["O", "4e", 0, 0.9296, 0.25], ["O", "8f", 0.0986, 0.1932, 0.0875], ["O", "8f", 0.1959, 0.4445, 0.4344]], "relaxed_in": "r²SCAN", "starting_structure": "a calculated one from the Alexandria database"}, "ground_state": {"method": "r²SCAN", "program": "dft", "energy_above_hull_meV_per_atom": 6, "band_gap_eV": 2.94, "band_gap_with_spin_orbit_eV": 2.93, "magnetic_order": "none"}, "run_times": {"this_property": ["HSE06 single point with band energies (16 atoms, 45 k-points, bands at 5 k-points): 29 s on 32 vCPUs (Intel Xeon).", "HSE06 single point (16 atoms, 18 k-points): 16 s on 16 vCPUs (Intel Xeon).", "HSE06+SOC single point (16 atoms, 18 k-points): 6.5 min on 32 vCPUs (Intel Xeon).", "Together these used 3.8 vCPU-hours."]}}